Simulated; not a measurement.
{"formula": "V6FePt", "space_group": "Amm2", "property": "magnetocrystalline anisotropy and orbital moments", "method": {"name": "r²SCAN with spin–orbit coupling, in the projected form, by second variation, summed by tetrahedra, without the spins' canting", "program": "dft", "known_error": "On 20 ferromagnetic metals in our tests, given their measured structures and orders, it had the measured easy direction for 16 and the anisotropy constant within a factor of two for 10, but another order can reverse its sign. r²SCAN has no unique form for spins that can tilt. On 60 random magnets with small cells, in the DFT code but with smearing, older PAW data and coarser k-meshes, the spin–orbit part in its multicollinear form, which we trust less, differed from the projected form's by a median of 21%, and had the other sign for 6."}, "notes": ["With so heavy an element, second variation can be a third off a self-consistent result.", "The anisotropy is for 0 K, and includes the dipolar energy. We haven't tested the orbital moments against measurements.", "The remaining notes are on the crystal's structure and ground state.", "r²SCAN puts the magnetic metals Cr, Fe and Co too low in energy beside many of their compounds, so one that has been made can seem unstable, most of all where that element is among its competing phases.", "r²SCAN can give a metal moments that are too large, or that the real one lacks, and can choose the wrong order."], "structure": {"cell": {"a": 3.035, "b": 8.433, "c": 8.302}, "sites": [["V", "2a", 0, 0, 0], ["V", "2b", 0.5, 0, 0.2423], ["V", "4d", 0, 0.2443, 0.2418], ["V", "4e", 0.5, 0.2476, 0.495], ["Fe", "2a", 0, 0, 0.4824], ["Pt", "2b", 0.5, 0, 0.7453]], "relaxed_in": "r²SCAN", "starting_structure": "a calculated one from the Alexandria database"}, "values": {"anisotropy_constant_MJ_per_m3": 0.6, "anisotropy_energy_meV_per_magnetic_atom": 0.067, "easy_axis": "b", "hard_axis": "c", "direction_is_clear_of_the_k_point_error": true, "spin_magnetisation_T": 0.16, "orbital_moments_μB": {"spins along b": {"V1": 0.008, "V2": -0.018, "V3": -0.004, "V4": -0.011, "Fe": 0.045, "Pt": 0.024}, "spins along a": {"V1": 0.008, "V2": -0.012, "V3": 0.004, "V4": -0.01, "Fe": 0.062, "Pt": 0.01}}}, "ground_state": {"method": "r²SCAN", "program": "dft", "energy_above_hull_meV_per_atom": 81, "magnetic_order": "ferrimagnetic"}, "notes_on_the_results": {"notes": ["In the calculated order, spins are opposed in all of the Fe–V2 pairs at 2.51 Å and in all of the V3–V4 pairs at 2.55 Å. An element's sites are numbered as they come in the structure. The real crystal's pattern can be another.", "Spin–orbit coupling is added to the collinear state by second variation. In r²SCAN the spin moments within atomic spheres are V1 0.25, V2 −0.59, V3 0.58, V4 −0.84, Fe 2.59, Pt 0.10 μB. The magnetic atoms are taken to be those of V2, V3, V4 and Fe.", "The easiest direction is b. Spins along a cost 0.067 meV per magnetic atom more, and along c, the hardest, 0.143. The barrier between the first two is K = 0.60 MJ/m³, to within about 0.09 from the k-points and how they are summed.", "In meV per magnetic atom, the energy along a less that along b is made of +0.052 from spin–orbit coupling in second variation with smearing, +0.019 from removing the smearing and −0.005 from the dipolar fields between the atoms (without a sample's shape). Half the change in each element's spin–orbit energy is V +0.008, Fe +0.023, Pt +0.003. That splits what two elements cause together equally between them, and would add up to the first part if second order were exact.", "Orbital moments are means over a site's atoms, projected on orthogonalised (Löwdin) atomic orbitals, in second variation, and positive where parallel to the atom's spin.", "The anisotropy field 2|K|/M would be 9.5 T and the hardness 5.43, but no field, magnetic hardness or energy product is given as a value where μ₀M is under 0.2 T.", "The dipolar part is summed over the spin density of the run without spin–orbit coupling. It leaves out each atom's field on itself, taking an atom to be all the points that lie nearest to it.", "In its projected form, r²SCAN sees the spin density only along the direction that is being tested, so a tilt of the spins away from that direction has no exchange field. Symmetry lets the spins cant when they lie along some of these directions. The projected form leaves out the energy of that canting, which can exceed the whole anisotropy, and reverse its sign.", "The finest k-mesh has 11,664 points. The directions' energies are summed on it by tetrahedra, which have no smearing but converge more slowly with the k-mesh. The density, the spin and orbital moments and the elements' shares have a Gaussian smearing of 0.1 eV. The PAW data and the cutoff, of 627 eV, are the defaults of the DFT code.", "The remaining notes are on the crystal's structure and ground state.", "Another structure of this formula, one built by analogy with a form of V₆FeNi, in space group Pm-3, lies 66 meV per atom below the crystal."]}, "run_times": {"this_property": ["r²SCAN single point (8 atoms, 432 k-points, spin-polarised): 59 s on 4 vCPUs (Intel Xeon).", "NumPy and SciPy, dipolar sum over the spin density: 4 s on 4 vCPUs (Intel Xeon).", "r²SCAN single point with force-theorem magnetic anisotropy, continued from the converged state, 2 runs (8 atoms, 432 k-points, spin-polarised): 7.6 min (3,456-point k-mesh for the non-self-consistent bands) and 19 min (11,664-point k-mesh for the non-self-consistent bands) on 4 vCPUs (Intel Xeon).", "Together these used 1.9 vCPU-hours."]}}